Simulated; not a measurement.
{"series": "on α-cristobalite SiO₂(101) with 4.9 single silanols per nm²: first MEt₃ binds at O–H and loses Et as C₂H₆; and in this step the radical H takes a hydrogen from the grafted group's Et", "what_changes": "the central atom M", "about": "These values are gathered from the members' own records, and the series may have further members that aren't given here. A pair of members is compared in the methods that have both. The methods disagree on it if two put it in opposite orders, each by more than any stated margin, and it's otherwise too close to tell if one is within that margin. Signs are counted likewise. A percentage is null where the mean size is within the margin. Agreement between methods doesn't show that they're right.", "quantities": [{"quantity": "the barrier from the lowest earlier minimum on the surface to the saddle, in eV", "methods_and_checks": ["Plane-wave PAW DFT on slabs in VASP 6.6.1, with no zero-point terms. A learned potential proposed the structures, r²SCAN+rVV10 converged them, and any other method is a single point on those. This sort of step hasn't been checked against measurements. Where 17 of our saddles' energies from the gas were set against experiments, mostly for small molecules on silicon and metals, r²SCAN+rVV10 was off by 0.38 eV on average (70% of their mean size), and too low in 16. On the same structures the error was 0.30 eV (55%) in rev-vdW-DF2, 0.28 eV (51%) in RPBE. These checks, and any counts of repeated searches, are from calculations in our DFT code, another code. On our DFT code's structures for 81 cases, VASP's barriers and energies differed from that code's by a mean 0.016 eV in r²SCAN+rVV10 (1.4% of their mean size), by 0.009 eV or less in HSE06-D3(BJ) and RPBE (under 1%), and by 0.031 eV in rev-vdW-DF2 (3%). In the 38 quickest of 64 cases that were repeated whole, r²SCAN+rVV10's values differed by a median 0.013 eV (1%). But three of those searches ended with another path or site, and had values up to fourfold, or 1.5 eV, apart. RPBE has no dispersion term, so can put a state that dispersion binds, as it does a large adsorbed molecule, far too high. The methods' agreement is therefore also counted without it."], "members": [{"member": "Al", "note": "Its radical was aimed by rule, with no wider search.", "r²SCAN+rVV10": 0.07, "HSE06-D3(BJ)": 0.15, "rev-vdW-DF2": -0.01, "RPBE": 0.03}, {"member": "Ga", "note": "Its radical was aimed by rule, with no wider search.", "r²SCAN+rVV10": 0.1, "HSE06-D3(BJ)": 0.19, "rev-vdW-DF2": 0.03, "RPBE": 0.07}], "agreement": {"margin": 0.03, "all methods but RPBE": {"on_each_member's_sign": {"agree": 0, "disagree": 0, "too_close_to_tell": 2}, "on_each_pair's_order": {"agree": 0, "disagree": 0, "too_close_to_tell": 1}}, "all methods": {"on_each_member's_sign": {"agree": 0, "disagree": 0, "too_close_to_tell": 2}, "on_each_pair's_order": {"agree": 0, "disagree": 0, "too_close_to_tell": 1}}, "HSE06-D3(BJ) against r²SCAN+rVV10": {"on_each_member's_sign": {"agree": 2, "disagree": 0}, "on_each_pair's_order": {"agree": 0, "disagree": 0, "too_close_to_tell": 1}, "mean_difference": 0.085, "mean_absolute_difference_as_percent_of_the_mean_size": 100.0, "mean_absolute_difference_in_changes_between_members_as_percent_of_their_mean_size": null}, "rev-vdW-DF2 against r²SCAN+rVV10": {"on_each_member's_sign": {"agree": 0, "disagree": 0, "too_close_to_tell": 2}, "on_each_pair's_order": {"agree": 0, "disagree": 0, "too_close_to_tell": 1}, "mean_difference": -0.075, "mean_absolute_difference_as_percent_of_the_mean_size": 88.2, "mean_absolute_difference_in_changes_between_members_as_percent_of_their_mean_size": null}, "RPBE against r²SCAN+rVV10": {"on_each_member's_sign": {"agree": 1, "disagree": 0, "too_close_to_tell": 1}, "on_each_pair's_order": {"agree": 0, "disagree": 0, "too_close_to_tell": 1}, "mean_difference": -0.035, "mean_absolute_difference_as_percent_of_the_mean_size": 41.2, "mean_absolute_difference_in_changes_between_members_as_percent_of_their_mean_size": null}}}, {"quantity": "the largest rise on the whole way from the reactants to the products, any desorption included, in eV", "methods_and_checks": ["Plane-wave PAW DFT on slabs in VASP 6.6.1, with no zero-point terms. A learned potential proposed the structures, r²SCAN+rVV10 converged them, and any other method is a single point on those. This sort of step hasn't been checked against measurements. Where 17 of our saddles' energies from the gas were set against experiments, mostly for small molecules on silicon and metals, r²SCAN+rVV10 was off by 0.38 eV on average (70% of their mean size), and too low in 16. On the same structures the error was 0.30 eV (55%) in rev-vdW-DF2, 0.28 eV (51%) in RPBE. These checks, and any counts of repeated searches, are from calculations in our DFT code, another code. On our DFT code's structures for 81 cases, VASP's barriers and energies differed from that code's by a mean 0.016 eV in r²SCAN+rVV10 (1.4% of their mean size), by 0.009 eV or less in HSE06-D3(BJ) and RPBE (under 1%), and by 0.031 eV in rev-vdW-DF2 (3%). In the 38 quickest of 64 cases that were repeated whole, r²SCAN+rVV10's values differed by a median 0.013 eV (1%). But three of those searches ended with another path or site, and had values up to fourfold, or 1.5 eV, apart. RPBE has no dispersion term, so can put a state that dispersion binds, as it does a large adsorbed molecule, far too high. The methods' agreement is therefore also counted without it."], "members": [{"member": "Al", "note": "Its radical was aimed by rule, with no wider search.", "r²SCAN+rVV10": 0.07, "HSE06-D3(BJ)": 0.2, "rev-vdW-DF2": 0.05, "RPBE": 0.11}, {"member": "Ga", "note": "Its radical was aimed by rule, with no wider search.", "r²SCAN+rVV10": 0.1, "HSE06-D3(BJ)": 0.22, "rev-vdW-DF2": 0.03, "RPBE": 0.16}], "agreement": {"margin": 0.03, "all methods but RPBE": {"on_each_member's_sign": {"agree": 1, "disagree": 0, "too_close_to_tell": 1}, "on_each_pair's_order": {"agree": 0, "disagree": 0, "too_close_to_tell": 1}}, "all methods": {"on_each_member's_sign": {"agree": 1, "disagree": 0, "too_close_to_tell": 1}, "on_each_pair's_order": {"agree": 0, "disagree": 0, "too_close_to_tell": 1}}, "HSE06-D3(BJ) against r²SCAN+rVV10": {"on_each_member's_sign": {"agree": 2, "disagree": 0}, "on_each_pair's_order": {"agree": 0, "disagree": 0, "too_close_to_tell": 1}, "mean_difference": 0.125, "mean_absolute_difference_as_percent_of_the_mean_size": 147.1, "mean_absolute_difference_in_changes_between_members_as_percent_of_their_mean_size": null}, "rev-vdW-DF2 against r²SCAN+rVV10": {"on_each_member's_sign": {"agree": 1, "disagree": 0, "too_close_to_tell": 1}, "on_each_pair's_order": {"agree": 0, "disagree": 0, "too_close_to_tell": 1}, "mean_difference": -0.045, "mean_absolute_difference_as_percent_of_the_mean_size": 52.9, "mean_absolute_difference_in_changes_between_members_as_percent_of_their_mean_size": null}, "RPBE against r²SCAN+rVV10": {"on_each_member's_sign": {"agree": 2, "disagree": 0}, "on_each_pair's_order": {"agree": 0, "disagree": 0, "too_close_to_tell": 1}, "mean_difference": 0.05, "mean_absolute_difference_as_percent_of_the_mean_size": 58.8, "mean_absolute_difference_in_changes_between_members_as_percent_of_their_mean_size": null}}}, {"quantity": "the saddle's energy from the gas, in eV", "methods_and_checks": ["Plane-wave PAW DFT on slabs in VASP 6.6.1, with no zero-point terms. A learned potential proposed the structures, r²SCAN+rVV10 converged them, and any other method is a single point on those. This sort of step hasn't been checked against measurements. Where 17 of our saddles' energies from the gas were set against experiments, mostly for small molecules on silicon and metals, r²SCAN+rVV10 was off by 0.38 eV on average (70% of their mean size), and too low in 16. On the same structures the error was 0.30 eV (55%) in rev-vdW-DF2, 0.28 eV (51%) in RPBE. These checks, and any counts of repeated searches, are from calculations in our DFT code, another code. On our DFT code's structures for 81 cases, VASP's barriers and energies differed from that code's by a mean 0.016 eV in r²SCAN+rVV10 (1.4% of their mean size), by 0.009 eV or less in HSE06-D3(BJ) and RPBE (under 1%), and by 0.031 eV in rev-vdW-DF2 (3%). In the 38 quickest of 64 cases that were repeated whole, r²SCAN+rVV10's values differed by a median 0.013 eV (1%). But three of those searches ended with another path or site, and had values up to fourfold, or 1.5 eV, apart. RPBE has no dispersion term, so can put a state that dispersion binds, as it does a large adsorbed molecule, far too high. The methods' agreement is therefore also counted without it."], "members": [{"member": "Al", "note": "Its radical was aimed by rule, with no wider search.", "r²SCAN+rVV10": 0.03, "HSE06-D3(BJ)": 0.2, "rev-vdW-DF2": -0.04, "RPBE": 0.11}, {"member": "Ga", "note": "Its radical was aimed by rule, with no wider search.", "r²SCAN+rVV10": 0.07, "HSE06-D3(BJ)": 0.22, "rev-vdW-DF2": 0.01, "RPBE": 0.16}], "agreement": {"margin": 0.03, "all methods but RPBE": {"on_each_member's_sign": {"agree": 0, "disagree": 1, "too_close_to_tell": 1}, "on_each_pair's_order": {"agree": 0, "disagree": 0, "too_close_to_tell": 1}}, "all methods": {"on_each_member's_sign": {"agree": 0, "disagree": 1, "too_close_to_tell": 1}, "on_each_pair's_order": {"agree": 0, "disagree": 0, "too_close_to_tell": 1}}, "HSE06-D3(BJ) against r²SCAN+rVV10": {"on_each_member's_sign": {"agree": 1, "disagree": 0, "too_close_to_tell": 1}, "on_each_pair's_order": {"agree": 0, "disagree": 0, "too_close_to_tell": 1}, "mean_difference": 0.16, "mean_absolute_difference_as_percent_of_the_mean_size": 320.0, "mean_absolute_difference_in_changes_between_members_as_percent_of_their_mean_size": 50.0}, "rev-vdW-DF2 against r²SCAN+rVV10": {"on_each_member's_sign": {"agree": 0, "disagree": 0, "too_close_to_tell": 2}, "on_each_pair's_order": {"agree": 1, "disagree": 0}, "mean_difference": -0.065, "mean_absolute_difference_as_percent_of_the_mean_size": 130.0, "mean_absolute_difference_in_changes_between_members_as_percent_of_their_mean_size": 25.0}, "RPBE against r²SCAN+rVV10": {"on_each_member's_sign": {"agree": 1, "disagree": 0, "too_close_to_tell": 1}, "on_each_pair's_order": {"agree": 1, "disagree": 0}, "mean_difference": 0.085, "mean_absolute_difference_as_percent_of_the_mean_size": 170.0, "mean_absolute_difference_in_changes_between_members_as_percent_of_their_mean_size": 25.0}}}, {"quantity": "the adsorption energy, in eV", "methods_and_checks": ["Plane-wave PAW DFT on slabs in VASP 6.6.1, with no zero-point terms. A learned potential proposed the structures, r²SCAN+rVV10 converged them, and any other method is a single point on those. This sort of step hasn't been checked against measurements. Where 17 of our saddles' energies from the gas were set against experiments, mostly for small molecules on silicon and metals, r²SCAN+rVV10 was off by 0.38 eV on average (70% of their mean size), and too low in 16. On the same structures the error was 0.30 eV (55%) in rev-vdW-DF2, 0.28 eV (51%) in RPBE. These checks, and any counts of repeated searches, are from calculations in our DFT code, another code. On our DFT code's structures for 81 cases, VASP's barriers and energies differed from that code's by a mean 0.016 eV in r²SCAN+rVV10 (1.4% of their mean size), by 0.009 eV or less in HSE06-D3(BJ) and RPBE (under 1%), and by 0.031 eV in rev-vdW-DF2 (3%). In the 38 quickest of 64 cases that were repeated whole, r²SCAN+rVV10's values differed by a median 0.013 eV (1%). But three of those searches ended with another path or site, and had values up to fourfold, or 1.5 eV, apart. RPBE has no dispersion term, so can put a state that dispersion binds, as it does a large adsorbed molecule, far too high. The methods' agreement is therefore also counted without it."], "members": [{"member": "Al", "note": "Its radical was aimed by rule, with no wider search.", "r²SCAN+rVV10": -0.03, "HSE06-D3(BJ)": 0.04, "rev-vdW-DF2": -0.03, "RPBE": 0.09}, {"member": "Ga", "note": "Its radical was aimed by rule, with no wider search.", "r²SCAN+rVV10": -0.03, "HSE06-D3(BJ)": 0.03, "rev-vdW-DF2": -0.02, "RPBE": 0.09}], "agreement": {"margin": 0.03, "all methods but RPBE": {"on_each_member's_sign": {"agree": 0, "disagree": 0, "too_close_to_tell": 2}, "on_each_pair's_order": {"agree": 0, "disagree": 0, "too_close_to_tell": 1}}, "all methods": {"on_each_member's_sign": {"agree": 0, "disagree": 0, "too_close_to_tell": 2}, "on_each_pair's_order": {"agree": 0, "disagree": 0, "too_close_to_tell": 1}}, "HSE06-D3(BJ) against r²SCAN+rVV10": {"on_each_member's_sign": {"agree": 0, "disagree": 0, "too_close_to_tell": 2}, "on_each_pair's_order": {"agree": 0, "disagree": 0, "too_close_to_tell": 1}, "mean_difference": 0.065, "mean_absolute_difference_as_percent_of_the_mean_size": null, "mean_absolute_difference_in_changes_between_members_as_percent_of_their_mean_size": null}, "rev-vdW-DF2 against r²SCAN+rVV10": {"on_each_member's_sign": {"agree": 0, "disagree": 0, "too_close_to_tell": 2}, "on_each_pair's_order": {"agree": 0, "disagree": 0, "too_close_to_tell": 1}, "mean_difference": 0.005, "mean_absolute_difference_as_percent_of_the_mean_size": null, "mean_absolute_difference_in_changes_between_members_as_percent_of_their_mean_size": null}, "RPBE against r²SCAN+rVV10": {"on_each_member's_sign": {"agree": 0, "disagree": 0, "too_close_to_tell": 2}, "on_each_pair's_order": {"agree": 0, "disagree": 0, "too_close_to_tell": 1}, "mean_difference": 0.12, "mean_absolute_difference_as_percent_of_the_mean_size": null, "mean_absolute_difference_in_changes_between_members_as_percent_of_their_mean_size": null}}}, {"quantity": "the reaction energy, in eV", "methods_and_checks": ["Plane-wave PAW DFT on slabs in VASP 6.6.1, with no zero-point terms. A learned potential proposed the structures, r²SCAN+rVV10 converged them, and any other method is a single point on those. This sort of step hasn't been checked against measurements. Where 17 of our saddles' energies from the gas were set against experiments, mostly for small molecules on silicon and metals, r²SCAN+rVV10 was off by 0.38 eV on average (70% of their mean size), and too low in 16. On the same structures the error was 0.30 eV (55%) in rev-vdW-DF2, 0.28 eV (51%) in RPBE. These checks, and any counts of repeated searches, are from calculations in our DFT code, another code. On our DFT code's structures for 81 cases, VASP's barriers and energies differed from that code's by a mean 0.016 eV in r²SCAN+rVV10 (1.4% of their mean size), by 0.009 eV or less in HSE06-D3(BJ) and RPBE (under 1%), and by 0.031 eV in rev-vdW-DF2 (3%). In the 38 quickest of 64 cases that were repeated whole, r²SCAN+rVV10's values differed by a median 0.013 eV (1%). But three of those searches ended with another path or site, and had values up to fourfold, or 1.5 eV, apart. RPBE has no dispersion term, so can put a state that dispersion binds, as it does a large adsorbed molecule, far too high. The methods' agreement is therefore also counted without it."], "members": [{"member": "Al", "note": "Its radical was aimed by rule, with no wider search.", "r²SCAN+rVV10": -0.41, "HSE06-D3(BJ)": -0.21, "rev-vdW-DF2": -0.44, "RPBE": -0.38}, {"member": "Ga", "note": "Its radical was aimed by rule, with no wider search.", "r²SCAN+rVV10": -0.4, "HSE06-D3(BJ)": -0.19, "rev-vdW-DF2": -0.43, "RPBE": -0.36}], "agreement": {"margin": 0.03, "all methods but RPBE": {"on_each_member's_sign": {"agree": 2, "disagree": 0}, "on_each_pair's_order": {"agree": 0, "disagree": 0, "too_close_to_tell": 1}}, "all methods": {"on_each_member's_sign": {"agree": 2, "disagree": 0}, "on_each_pair's_order": {"agree": 0, "disagree": 0, "too_close_to_tell": 1}}, "HSE06-D3(BJ) against r²SCAN+rVV10": {"on_each_member's_sign": {"agree": 2, "disagree": 0}, "on_each_pair's_order": {"agree": 0, "disagree": 0, "too_close_to_tell": 1}, "mean_difference": 0.205, "mean_absolute_difference_as_percent_of_the_mean_size": 50.6, "mean_absolute_difference_in_changes_between_members_as_percent_of_their_mean_size": null}, "rev-vdW-DF2 against r²SCAN+rVV10": {"on_each_member's_sign": {"agree": 2, "disagree": 0}, "on_each_pair's_order": {"agree": 0, "disagree": 0, "too_close_to_tell": 1}, "mean_difference": -0.03, "mean_absolute_difference_as_percent_of_the_mean_size": 7.4, "mean_absolute_difference_in_changes_between_members_as_percent_of_their_mean_size": null}, "RPBE against r²SCAN+rVV10": {"on_each_member's_sign": {"agree": 2, "disagree": 0}, "on_each_pair's_order": {"agree": 0, "disagree": 0, "too_close_to_tell": 1}, "mean_difference": 0.035, "mean_absolute_difference_as_percent_of_the_mean_size": 8.6, "mean_absolute_difference_in_changes_between_members_as_percent_of_their_mean_size": null}}}]}